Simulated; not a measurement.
{"formula": "Ba5AuIn4", "space_group": "P4/mmm", "property": "electric field gradients and quadrupole couplings", "method": {"name": "r²SCAN", "program": "dft", "known_error": "These runs use's own PAW data, which differ from the ground state's."}, "notes": ["The gradients are for atoms at rest. Vzz is the tensor's principal value of largest size. A coupling is the size of eQVzz/h, for the isotope's tabulated quadrupole moment Q (Stone, IAEA, INDC(NDS)-0833, 2021). A site's number counts its element's sites in the structure's order.", "Spin–orbit coupling is left out, which can move the gradients at and beside Au and In. In our tests it moved some heavy elements' by next to nothing, and Bi's in Bi₂Se₃ by over half."], "caution": "Some of these results are doubtful; see the notes after them.", "values": {"sites": {"Ba1": {"Vzz_1e21_V_per_m2": -2.78, "asymmetry": 0.0, "isotope": "137Ba", "quadrupole_coupling_size_MHz": 15.9, "highest_NQR_line_MHz": 7.94}, "Ba2": {"Vzz_1e21_V_per_m2": 0.87, "asymmetry": 0.0, "isotope": "137Ba", "quadrupole_coupling_size_MHz": 4.96, "highest_NQR_line_MHz": 2.48}, "Ba3": {"Vzz_1e21_V_per_m2": 2.31, "asymmetry": 0.0, "isotope": "137Ba", "quadrupole_coupling_size_MHz": 13.2, "highest_NQR_line_MHz": 6.59}, "Au": {"Vzz_1e21_V_per_m2": -8.77, "asymmetry": 0.0, "Vzz_axis": "along c", "isotope": "197Au", "quadrupole_coupling_size_MHz": 116, "highest_NQR_line_MHz": 58.0}, "In1": {"Vzz_1e21_V_per_m2": null}, "In2": {"Vzz_1e21_V_per_m2": -2.05, "asymmetry": 0.0, "isotope": "115In", "quadrupole_coupling_size_MHz": 38.2, "highest_NQR_line_MHz": 6.37}}}, "structure": {"cell": {"a": 4.194, "c": 21.146}, "sites": [["Ba", "1a", 0, 0, 0], ["Ba", "2g", 0, 0, 0.2047], ["Ba", "2g", 0, 0, 0.4085], ["Au", "1d", 0.5, 0.5, 0.5], ["In", "2h", 0.5, 0.5, 0.1051], ["In", "2h", 0.5, 0.5, 0.3046]], "relaxed_in": "r²SCAN", "starting_structure": "a calculated one from the Alexandria database"}, "ground_state": {"method": "r²SCAN", "program": "dft", "energy_above_hull_meV_per_atom": 63, "magnetic_order": "none"}, "notes_on_the_results": {"notes": ["In 10²¹ V/m², Vzz comes out as −0.27 (asymmetry 0.00) at In1. That isn't given as a value, since it changes much with the k-points.", "By Löwdin's projections in the DFT code, Au's d orbitals hold 9.74 electrons, and dxy + dx²−y² − (dxz + dyz)/2 − dz² is −0.01, with z along the axis of Vzz. These counts move charge from anions to cations, so they compare only between sites with like neighbours, and to about 0.03 electron. A positive imbalance makes Vzz more positive, but uneven p orbitals, which aren't counted, often outweigh it.", "The gradient at Au is less sure than the known error says. Those of linear gold(I) were 11 to 38% too small, and those of square-planar gold(III) up to 1.9 mm/s off, most of all where the measured one is near zero.", "At Ba1, Ba2, Ba3 and In2, a coarser mesh of k-points may change the gradient by up to a quarter, or by 0.04 × 10²¹ V/m² where it is small."]}, "run_times": {"this_property": ["r²SCAN single point with electric field gradients (10 atoms, 1,176 k-points): 48 s on 4 vCPUs (Intel Xeon).", "r²SCAN single point with electric field gradients on a coarser k-mesh as a check (10 atoms, 484 k-points): 53 s on 4 vCPUs (Intel Xeon).", "r²SCAN single point (10 atoms, 288 k-points): 32 s on 4 vCPUs (AMD EPYC).", "Together these used 8.9 vCPU-minutes."]}}